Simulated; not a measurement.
{"formula": "MgCdSi2P4", "space_group": "I-4", "property": "self-trapping of a carrier as a small polaron", "of": {"carrier": "electron"}, "method": {"name": "r²SCAN supercell at one k-point, searched from several distortions in PBEsol, with the carrier's self-interaction avoided by taking its energy from an orbital of the distorted, neutral cell and its forces from a run with a twentieth of it", "program": "VASP 6.6.1, with our DFT code for the permittivities", "known_error": "In 34 cases in oxides and halides, of which only three were free holes, it agreed with measurement on whether a carrier traps itself."}, "notes": ["A starting distortion around a single atom was calculated for Si and Cd, and for no other element.", "Only a few of the crystal's bonds and sites were distorted, so a trap elsewhere isn't ruled out.", "The remaining notes are on the crystal's structure and ground state.", "The gap in r²SCAN is typically 20 to 30% too narrow, by our tests."], "structure": {"cell": {"a": 5.702, "c": 10.355}, "sites": [["Mg", "2a", 0, 0, 0], ["Cd", "2c", 0, 0.5, 0.25], ["Si", "2b", 0, 0, 0.5], ["Si", "2d", 0, 0.5, 0.75], ["P", "8g", 0.2056, 0.253, 0.6231]], "relaxed_in": "r²SCAN", "starting_structure": "a calculated one from the Open Quantum Materials Database"}, "values": {"trapping_energy_eV": 0.0}, "ground_state": {"method": "r²SCAN", "program": "our DFT code", "energy_above_hull_meV_per_atom": 0, "magnetic_order": "none"}, "notes_on_the_results": {"notes": ["The supercell has 48 atoms, and its images lie 10.4 Å apart. In that cell, at one mean-value k-point, away from Γ, VASP relaxed four starting distortions with PBEsol, in which none bound the electron, and then the likeliest of them with r²SCAN. In r²SCAN, at that k-point, the undistorted cell's lowest empty orbital is 33% on Si, 30% on P, 27% on Cd and 9% on Mg, counting only what lies within spheres about the atoms, which would miss much of it if it is s-like.", "No self-trapped electron was found. From the likeliest starting structure it spread too far to count as localised in both functionals, even when the forces that it exerts on the atoms were artificially increased. So the trapping energy is given as 0. A large polaron, wider than the cell, isn't ruled out."]}, "run_times": {"this_property": ["Our DFT code, r²SCAN single point (8 atoms, 4×4×4 k-mesh): 4 s on 4 vCPUs (AMD EPYC 9R05).", "Our DFT code, r²SCAN DFPT Γ-point phonons, permittivity and Born charges with their ground state (8 atoms, 5×5×5 k-mesh, further k-points of its own for the field's response): 2.2 min on 4 vCPUs (Intel Xeon Platinum 8488C)."]}}